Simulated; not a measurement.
{"formula": "Ba3SbN", "space_group": "P6_3/mmc", "property": "point defect", "of": {"defect": "C on Sb's site"}, "method": {"name": "HSE06 supercell at one k-point, with the atoms held where r²SCAN+rVV10 left them after a search in PBEsol, and corrected for its size", "program": "VASP 6.6.1, with our DFT code for the band gap and the permittivities, and pydefect 0.10.1 for the correction"}, "notes": ["Charges from +3 to −1 were calculated, in a supercell of 50 atoms whose images lie 10.0 Å apart. There, at one mean-value k-point, away from Γ, VASP relaxed 21 defect structures with PBEsol, and then, with r²SCAN+rVV10, the best at each charge that the defect held. A relaxation stops, often at its first step in the second functional, once it is predicted to gain under 4 meV more in the first or 8 meV in the second, and that gain is counted. One that runs out of steps may have up to 50 meV left. The size correction (after Kumagai and Oba) uses a static permittivity of 25 to 49 by axis.", "Each charge's spin was chosen at a k-point that splits degenerate levels, and in PBEsol unless another came close there, so a higher one may be the true one. Only the nearest neighbours are listed, so longer bonds may be left out.", "The remaining notes are on the crystal's structure and ground state.", "Without spin–orbit coupling, a narrow gap in r²SCAN+rVV10 of a compound of Sb, Te, Hg or Tl can be too wide as well as too narrow."], "caution": "Some of these results are doubtful; see the notes after them.", "structure": {"cell": {"a": 7.529, "c": 6.627}, "sites": [["Ba", "6h", 0.8396, 0.6792, 0.25], ["Sb", "2c", "1/3", "2/3", 0.25], ["N", "2a", 0, 0, 0]], "relaxed_in": "r²SCAN+rVV10", "starting_structure": "a calculated one from the Materials Project"}, "values": {"host_band_gap_eV": 1.43, "stable_charges": [2, 1, 0, -1], "transition_levels": [{"charges": "+2/+1", "above_valence_band_eV": 0.14, "below_conduction_band_eV": 1.3}, {"charges": "+1/0", "above_valence_band_eV": 0.54, "below_conduction_band_eV": 0.89}, {"charges": "0/-1", "above_valence_band_eV": 0.97, "below_conduction_band_eV": 0.46}]}, "ground_state": {"method": "r²SCAN+rVV10", "program": "our DFT code", "energy_above_hull_meV_per_atom": 0, "magnetic_order": "none"}, "notes_on_the_results": {"notes": ["VASP then ran HSE06 on five of the defect's structures and on the perfect cell, with the atoms held. Those are the states that were stable in r²SCAN or might become so, and the hybrid hasn't tested any other charge. The valence-band top is the perfect cell's highest level, moved by r²SCAN's step from its k-point to the true top, and the gap of 1.4 eV is HSE06's by our DFT code. These values leave out spin–orbit coupling, which narrows the ground state's gap by 0.09 eV.", "As the Fermi level rises through the gap, the defect's charge goes from +2 to +1, then 0, then −1. (+2/+1) lies 0.14 eV above the valence-band top and 1.30 eV below the conduction-band bottom. (+1/0) lies 0.54 eV above the valence-band top and 0.89 eV below the conduction-band bottom. (0/−1) lies 0.97 eV above the valence-band top and 0.46 eV below the conduction-band bottom.", "Counting from the valence-band top, the study from r²SCAN+rVV10's energies, in the same gap, has (+2/+1) at 0.11 eV; (+1/0) at 0.47 eV; (0/−1) at 0.89 eV.", "At a charge of −1, it has 5 Ba at 2.67 to 3.42 Å, where Sb had 12 Ba at 3.77 to 4.01 Å (of which 7 Ba are now 4.23 to 4.87 Å away), and lies 1.1 Å off the site. At a charge of 0, with one unpaired electron and 75% of the atoms' spin on one C, it has 6 Ba at 2.88 to 3.92 Å, where Sb had 12 Ba at 3.77 to 4.01 Å (of which 6 Ba are now 4.30 to 4.77 Å away), and lies 0.9 Å off the site. At a charge of +1, with two unpaired electrons and 81% of the atoms' spin on one C, it has 6 Ba at 3.01 to 4.08 Å, where Sb had 12 Ba at 3.77 to 4.01 Å (of which 6 Ba are now 4.25 to 5.09 Å away), and lies 1.0 Å off the site. At a charge of +2, with three unpaired electrons and 82% of the atoms' spin on one C, it has 6 Ba at 3.19 to 4.09 Å, where Sb had 12 Ba at 3.77 to 4.01 Å (of which 6 Ba are now 4.11 to 5.07 Å away), and lies 1.0 Å off the site.", "That near the valence-band top, and at so high a charge, (+2/+1) may not lie in the gap at all, given the error of the correction for the cell's size.", "The remaining notes are on the crystal's structure and ground state.", "Learned potentials relaxed some other structures of this formula and put them higher, and DFT didn't calculate them, so one may still be lower."], "on_the_method": {"known_error": "Only two deep acceptors' levels were checked, which were 0.06 and 0.13 eV deeper than measured."}}, "run_times": {"this_property": ["Our DFT code, r²SCAN single point, 2 runs (10 atoms): 8 s (36 k-points) and 11 s (150 k-points) on 4 vCPUs.", "Our DFT code, r²SCAN single point with band energies, 2 runs (10 atoms, 36 k-points): 10 s (bands at 3 k-points) and 16 s (bands at 40 k-points) on 4 vCPUs (AMD EPYC).", "Our DFT code, HSE06 single point with band energies (10 atoms, 4×4×4 k-mesh, bands at 2 k-points): 89 s on 16 vCPUs (AMD EPYC).", "Our DFT code, r²SCAN single point with band energies (10 atoms, 80 k-points, bands at 4 k-points): 9 s on 4 vCPUs (AMD EPYC).", "Our DFT code, r²SCAN DFPT Γ-point phonons, permittivity and Born charges with their ground state (10 atoms, 80 k-points, 252-point k-mesh for the density and further k-points of its own for the field's response): 62 s on 16 vCPUs (AMD EPYC).", "pydefect, finite-size charge corrections, 28 runs: 2 to 4 s each on 4 vCPUs, summing to 67 s.", "Its runs, timed or not, include those on the perfect crystal, and the semilocal search for the defect's structures."]}}